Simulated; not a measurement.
{"formula": "AgInO2", "space_group": "R-3m", "property": "point defect", "of": {"defect": "Pm on Ag's site"}, "method": {"name": "HSE06 supercell at one k-point, with the atoms held where r²SCAN left them after a search in PBEsol, and corrected for its size, with the 4f electrons of Pm held in the core, as many as Pm³⁺ has", "program": "VASP 6.6.1, with our DFT code for the band gap and the permittivities, and pydefect 0.10.1 for the correction", "known_error": "This sort of defect wasn't checked systematically, but donors' levels deeper than 0.1 eV were 0.3 eV from measured ones on average, and anion vacancies' 0.5 eV; any level at which the 4f shell of Pm gains or loses an electron is missing, and so is any charge that needs one."}, "notes": ["Charges from +2 to 0 were calculated, in a supercell of 64 atoms whose images lie 9.9 Å apart. There, at one k-point, VASP relaxed six defect structures with PBEsol, and then, with r²SCAN, the best at each charge that the defect held. A relaxation stops, often at its first step in the second functional, once it is predicted to gain under 4 meV more in the first or 8 meV in the second, and that gain is counted. One that runs out of steps may have up to 50 meV left. The size correction (after Kumagai and Oba) uses a static permittivity of 7.4 to 9.0 by axis.", "Only the nearest neighbours are listed, so longer bonds may be left out.", "A shallow level's depth isn't the hybrid's own, since the model takes its mass and permittivity from the study in r²SCAN.", "The remaining notes are on the crystal's structure and ground state.", "r²SCAN puts Cu's and Ag's filled d levels too high, so such a compound's gap is typically 0.8 to 1.5 eV too narrow, and can close."], "caution": "Some of these results are doubtful; see the notes after them.", "values": {"host_band_gap_eV": 1.62, "stable_charges": [2, 1, 0], "further_charges_may_be_stable": true, "transition_levels": [{"charges": "+2/+1", "above_valence_band_eV": 1.37, "below_conduction_band_eV": 0.25, "kind": "shallow donor"}, {"charges": "+1/0", "above_valence_band_eV": 1.56, "below_conduction_band_eV": 0.06, "kind": "shallow donor"}]}, "structure": {"cell": {"a": 3.284, "c": 18.951}, "sites": [["Ag", "3a", 0, 0, 0], ["In", "3b", 0, 0, 0.5], ["O", "6c", 0, 0, 0.11]], "relaxed_in": "r²SCAN", "starting_structure": "a measured one from the Crystallography Open Database"}, "ground_state": {"method": "r²SCAN", "program": "our DFT code", "energy_above_hull_meV_per_atom": 0, "magnetic_order": "none"}, "notes_on_the_results": {"notes": ["VASP then ran HSE06 on two of the defect's structures and on the perfect cell, with the atoms held. Those are the states that were stable in r²SCAN or might become so, and the hybrid hasn't tested any other charge. The valence-band top is the perfect cell's highest level, moved by r²SCAN's step from its k-point to the true top, and the gap of 1.6 eV is HSE06's by our DFT code.", "As the Fermi level rises through the gap, the defect's charge goes from +2 to +1, then 0. (+2/+1) is shallow: no deeper state of its electron was found, and a hydrogen-like model with a calculated band mass of 0.32 free-electron masses binds it by roughly 0.25 eV. (+1/0) is shallow: no deeper state of its electron was found, and a hydrogen-like model with a calculated band mass of 0.32 free-electron masses binds it by roughly 0.062 eV. No negative state was found to be stable in the gap.", "Counting from the valence-band top, the study from r²SCAN's energies, in the same gap, has (+2/+1) shallow, about 0.25 eV from its own band's edge by a hydrogen-like model; (+1/0) shallow, about 0.062 eV from its own band's edge by a hydrogen-like model.", "At a charge of +2, it has 4 O at 2.25 to 2.71 Å, where Ag had 2 O at 2.08 Å, and lies 1.2 Å off the site, and one Ag atom has moved 1.0 Å away from the defect's site.", "In HSE06 some of the charge is in a band at a charge of +1, so that state is left out.", "The 4f electrons of Pm are held in the core, so any band edge, level or trapping that they would bring is left out. No run was made at a negative charge, since the search stops where PBEsol shows no level of the defect's own for more electrons, so such a state isn't ruled out.", "These further numbers aren't settled. A state at a charge of +1 isn't counted, since some of the charge is in a band. If it is counted, then by HSE06's own states, at +2 and +1, (+2/+1) lies 0.03 eV below the conduction-band bottom. The energy of so spread an electron depends on the cell. At its one k-point, the perfect crystal's lowest empty level lies 0.73 eV above the conduction-band bottom, and the electron gains up to 0.14 eV by exchange with itself."]}, "run_times": {"this_property": ["Our DFT code, r²SCAN single point (4 atoms, 196 k-points): 3 s on 4 vCPUs (AMD EPYC).", "Our DFT code, HSE06 single point with band energies (4 atoms, 256 k-points, bands at 3 k-points): 82 s on 16 vCPUs (Intel Xeon).", "Our DFT code, r²SCAN single point with band energies (4 atoms, 432 k-points, bands at 4 k-points): 4 s on 4 vCPUs (Intel Xeon).", "Our DFT code, r²SCAN DFPT Γ-point phonons, permittivity and Born charges with their ground state (4 atoms, 256 k-points, 256-point k-mesh for the field's response in a reduced basis): 5.4 min on 4 vCPUs (Intel Xeon).", "pydefect, finite-size charge corrections, 6 runs: 2 to 3 s each on 4 vCPUs (AMD EPYC), summing to 14 s.", "Its runs, timed or not, include those on the perfect crystal, and the semilocal search for the defect's structures."]}}